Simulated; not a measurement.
{"film": "amorphous Si₂N₂O", "guest": "Au", "method": "Plane-wave PAW DFT in our DFT code, at Γ, in fixed periodic cells with one added atom of the guest. Many starts were proposed by a learned potential, and r²SCAN found every structure here, with a cutoff of 330 eV, coarse grids and a held total spin. Energies are single points at those structures, with a free spin and the program's search for lower electronic states, in r²SCAN, r²SCAN+rVV10 and PBEsol at 570 eV, and in HSE06 and DD-PBE0 at 510 eV. (The cutoffs are smooth, and the program's warnings quote their upper ends, 10% higher.) Another method may prefer another site, spin or path than r²SCAN's. DD-PBE0 is PBE0 with 1/ε∞ of exact exchange, here 0.3. A full shell with a wide gap was tested for a magnetic state only in r²SCAN. There is no spin–orbit coupling, and no thermal or zero-point term. A cell's highest filled and lowest empty Kohn–Sham levels are given where they lie at the guest, shifted for its images, which can put them outside the gap.", "cells": "The film is modelled by 6 periodic cells, with no surface, which were chosen from 32 for a low energy, a wide gap and few dangling bonds. First the learned potential PET-MAD-S 1.6 quenched 1 from the melt at a median rate of about 60 K/ps, with springs to keep hot anions from pairing; learned NEP potentials quenched 5 from the melt at a median rate of about 4 K/ps and a chosen density, with springs against gas molecules, and the learned PET-MAD-S 1.6 annealed those. r²SCAN, in an earlier build of our DFT code, then aged each by keeping whichever of over 100 local disturbances lowered it, and r²SCAN+rVV10 relaxed it to zero stress. This record uses 3 of them.", "check_against_measurements": "We found no measured energy of solution or charge level to check these against. Ten ions' bonds in silica, two silicate glasses and As₂Se₃ were a mean of 3.7% from those in X-ray absorption, and mostly too long, which missed our mark of 3%. The measured ions have compensating charges nearby, which these lack, and six are in a glass of another composition.", "known_errors": "Cells scatter by a median 0.14 eV, and in 10 trials another seed's first search moved the stablest energy by a mean of 0.15 eV (each about 6% of a typical one), and at worst by 0.65 eV. In cells four times as large, 9 energies at charge +1 moved by a mean of 0.02 eV (about 1%), 16 at +2 by 0.10 eV (2%), and 10 at higher charges by 0.25 eV (5%), and at worst by 0.53 eV. About a tenth of charged sites have a potential that is centred away from the guest, and can be further off. VASP's r²SCAN, at the same structures, differed from 21 energies of solution by a mean of 0.04 eV (1.5%). A search twice as hard found a site over 0.1 eV lower for 16 of 81 charges, and ended that much higher for 3. Real films have rarer and deeper sites, and other defects, than a few small cells do, and their density may differ.", "film_alone": {"atoms_in_a_cell": {"N": 44, "O": 22, "Si": 44}, "density_g_per_cm3": 2.84, "r²SCAN_permittivity_at_Γ_as_a_median_of_three_cells": {"static": 6.3, "optical": 3.3}, "gap_at_Γ_eV": {"r²SCAN": 3.74, "r²SCAN+rVV10": 3.68, "PBEsol": 3.19, "HSE06": 4.68, "DD-PBE0": 5.89}, "flaws_summed_over_these_cells": {"O with 3 bonds": 1, "Si with 5 bonds": 1, "N with 4 bonds": 1, "N with 2 bonds": 1}}, "definitions": "An energy of solution is that of moving one atom from its own crystal (fcc Au, relaxed in each semilocal method on a dense mesh), or from the vacuum, to the lowest site found in a cell. Any electrons go to or from the middle of that method's gap. A real contact sets another Fermi level, and each eV higher adds the charge × 1 eV, so a negative energy needn't mean that the metal dissolves. A charge is the whole cell's, and needn't be the guest's oxidation state. Its images are corrected by Kumagai and Oba's scheme. Charges from −1 to +3 were tried. A learned potential relaxed over 100 starts in a cell, in its voids and its bonds, and at each charge r²SCAN relaxed the lowest few and some others. In cell 3 r²SCAN also started from low sites found there for Au. In cell 2 r²SCAN also started from low sites found there for Ag. In cell 1 r²SCAN also started from low sites found there for Tl. The guest replaces no atom, so a slow reaction with the film could end lower. A charge has values only if r²SCAN leaves no loose electron, hole or spin in the film in at least half of the cells, though the film's own bonds may take up or give a pair of electrons. A level under 0 or over the gap lies in a band. Two of the film's atoms count as bonded up to 0.33 Å over their covalent radii's sum, unless both are Si, Ge, B or P and they share two or more N, O or C neighbours. A bond is listed as broken or made only if their distance also changes by over 0.5 Å, and a metal's contacts with metals, Si or Ge aren't listed.", "stablest_charge_at_mid-gap": {"r²SCAN": "−1", "r²SCAN+rVV10": "−1", "PBEsol": "−1", "HSE06": "−1", "DD-PBE0": "−1"}, "its_mean_energy_of_solution_eV": {"from_its_crystal": {"r²SCAN": 1.61, "r²SCAN+rVV10": 1.55, "PBEsol": 1.73}, "from_the_free_atom": {"r²SCAN": -1.82, "r²SCAN+rVV10": -2.27, "PBEsol": -2.0, "HSE06": -0.82, "DD-PBE0": -0.72}}, "references'_moments_μB": {"the_free_atom": 1.0}, "mean_charge_levels_over_the_valence_edge_eV": {"r²SCAN": {"+1/−1": 1.33}, "r²SCAN+rVV10": {"+1/−1": 1.33}, "PBEsol": {"+1/−1": 1.19}, "HSE06": {"+1/−1": 2.1}, "DD-PBE0": {"+1/−1": 2.78}}, "methods_agree_on": {"the_stablest_charge": true, "the_sign_from_its_crystal": true, "the_sign_from_the_free_atom": true}, "by_charge": {"−1": {"mean_from_its_crystal_eV": {"r²SCAN": 1.61, "r²SCAN+rVV10": 1.55, "PBEsol": 1.73}, "mean_from_the_free_atom_eV": {"r²SCAN": -1.82, "r²SCAN+rVV10": -2.27, "PBEsol": -2.0, "HSE06": -0.82, "DD-PBE0": -0.72}, "r²SCAN_lowest_sites": {"cell 1": {"from_its_crystal_eV": 2.17, "charge_correction_in_that_eV": 0.27, "film's_bonds_changed": {"broken": {"Si–N": 1}}, "neighbours_Å": "N 2.21, Si 2.28, Si 2.46", "guest's_Bader_charge_e": -0.65, "cell's_moment_μB": 0, "highest_filled_level": {"over_the_film's_valence_edge_eV": 1.24, "share_on_the_guest": 0.24}, "lowest_empty_level": {"over_the_film's_valence_edge_eV": 4.1, "share_on_the_guest": 0.33}, "atoms_within_3.6_Å_of_the_guest_xyz": "N -1.77 0.34 1.28; Si -0.88 1.87 -0.97; Si 1.97 0.35 -1.43; N 2.37 1.49 0.17; O -1.30 1.08 -2.34; N 1.73 -1.45 2.13; N 0.42 2.94 -0.94; Si -1.27 0.05 2.85; O 2.58 -1.21 -1.34; O 0.20 0.75 3.15; Si -0.52 -0.13 -3.20; N 1.18 0.10 -3.14; Si -2.79 1.62 1.08; N -0.92 -1.63 2.94; N -2.18 2.71 -0.19; O -1.77 -3.00 -0.51; O 0.72 -3.26 -1.19"}, "cell 2": {"from_its_crystal_eV": 2.49, "charge_correction_in_that_eV": 0.29, "film's_bonds_changed": "none", "neighbours_Å": "Si 2.31, O 2.34, Si 3.03", "guest's_Bader_charge_e": -0.61, "cell's_moment_μB": 0, "atoms_within_3.6_Å_of_the_guest_xyz": "Si -0.99 1.57 1.38; O 0.70 -1.91 -1.16; Si -0.24 -2.79 0.03; N 0.26 2.84 0.40; O 2.78 -0.84 -0.02; N -2.08 0.22 2.13; Si -2.44 -1.21 1.33; N -1.17 -2.48 1.57; N -2.88 -1.29 -0.34; Si 2.35 -1.79 -1.25; N -2.12 2.60 0.47; Si -0.96 3.19 -0.68; O 2.08 2.31 -1.43"}, "cell 3": {"from_its_crystal_eV": 0.18, "charge_correction_in_that_eV": 0.18, "film's_bonds_changed": {"broken": {"Si–O": 2}, "made": {"Si–O": 2}}, "neighbours_Å": "N 2.22, Si 2.28, Si 2.56", "guest's_Bader_charge_e": -0.69, "cell's_moment_μB": 0, "atoms_within_3.6_Å_of_the_guest_xyz": "N 0.04 2.14 0.60; Si -0.76 -2.06 -0.60; Si -1.67 1.93 -0.22; N -2.59 0.82 -1.19; N -0.38 -3.06 0.75; Si -0.06 2.27 2.34; N -3.04 -0.53 1.08; O 0.01 -2.73 -1.88; N -0.90 1.01 3.06; Si -3.28 -0.62 -0.53; N -2.45 -2.03 -1.20; Si 1.42 3.10 0.03; N 3.36 0.60 -0.94; N 1.42 2.79 -1.66; O 2.51 -2.17 -1.35"}}}, "0": {"mean_from_its_crystal_eV": {"r²SCAN": 2.42, "r²SCAN+rVV10": 2.33, "PBEsol": 2.52}, "mean_from_the_free_atom_eV": {"r²SCAN": -1.01, "r²SCAN+rVV10": -1.49, "PBEsol": -1.21, "HSE06": -0.2, "DD-PBE0": -0.18}, "r²SCAN_lowest_sites": {"cell 1": {"from_its_crystal_eV": 2.91, "film's_bonds_changed": {"broken": {"Si–N": 1}}, "neighbours_Å": "N 2.15, Si 2.32, N 2.50, Si 2.64", "guest's_Bader_charge_e": -0.25, "cell's_moment_μB": 1.0, "guest's_Hirshfeld_moment_μB": 0.28, "highest_filled_level": {"over_the_film's_valence_edge_eV": 0.89, "share_on_the_guest": 0.28}, "lowest_empty_level": {"over_the_film's_valence_edge_eV": 1.79, "share_on_the_guest": 0.29}, "atoms_within_3.6_Å_of_the_guest_xyz": "N -1.87 0.21 1.05; Si -1.02 1.72 -1.17; N 2.16 1.26 -0.10; Si 1.98 0.23 -1.74; O -1.40 0.79 -2.43; N 1.61 -1.58 1.87; Si -1.38 -0.10 2.64; O 0.09 0.60 2.93; N 0.29 2.78 -1.22; O 2.41 -1.35 -1.53; Si -2.92 1.48 0.84; N -1.04 -1.77 2.69; Si 1.69 2.96 -0.21; Si 1.43 -0.31 3.11; Si -0.62 -0.32 -3.42; N -2.32 2.57 -0.43; N 1.08 -0.03 -3.34; Si 3.25 0.84 1.18; Si 0.34 -2.72 2.28"}, "cell 2": {"from_its_crystal_eV": 2.64, "film's_bonds_changed": {"broken": {"Si–N": 1}}, "neighbours_Å": "N 2.19, Si 2.27, O 2.41", "guest's_Bader_charge_e": -0.25, "cell's_moment_μB": 1.0, "guest's_Hirshfeld_moment_μB": 0.35, "highest_filled_level": {"over_the_film's_valence_edge_eV": 1.47, "share_on_the_guest": 0.35}, "lowest_empty_level": {"over_the_film's_valence_edge_eV": 2.38, "share_on_the_guest": 0.35}, "atoms_within_3.6_Å_of_the_guest_xyz": "N 1.13 -1.72 0.76; Si 1.88 0.25 -1.24; O -1.60 0.91 1.55; N -1.44 0.83 -2.22; O -1.06 -2.01 -1.71; Si -0.07 -2.40 1.66; N 2.38 1.70 -0.36; O 0.29 2.87 0.68; O -1.38 -1.55 2.19; Si -1.00 2.46 1.58; N 1.36 0.46 -2.90; Si -1.84 -0.86 -2.57; Si 1.21 3.00 -0.64; N 3.02 -1.02 -1.00; Si -0.04 1.55 -3.02; Si -2.03 -0.18 2.73; Si 2.57 -2.28 0.10"}, "cell 3": {"from_its_crystal_eV": 1.71, "film's_bonds_changed": {"broken": {"Si–O": 2}, "made": {"Si–O": 2}}, "neighbours_Å": "N 2.22, Si 2.27, Si 2.56", "guest's_Bader_charge_e": -0.66, "cell's_moment_μB": 1.0, "atoms_within_3.6_Å_of_the_guest_xyz": "N 0.04 2.14 0.59; Si -0.75 -2.06 -0.60; Si -1.63 1.96 -0.23; N -2.59 0.83 -1.16; N -0.38 -3.07 0.75; Si -0.08 2.27 2.34; N -3.06 -0.45 1.06; O -0.02 -2.72 -1.89; N -0.92 1.00 3.05; Si 1.41 3.10 0.03; Si -3.30 -0.61 -0.62; N -2.49 -2.04 -1.16; N 3.34 0.60 -0.95; N 1.40 2.79 -1.67; O 2.49 -2.17 -1.38"}}}, "+1": {"mean_from_its_crystal_eV": {"r²SCAN": 2.69, "r²SCAN+rVV10": 2.57, "PBEsol": 2.53}, "mean_from_the_free_atom_eV": {"r²SCAN": -0.74, "r²SCAN+rVV10": -1.25, "PBEsol": -1.2, "HSE06": -0.35, "DD-PBE0": -0.4}, "r²SCAN_lowest_sites": {"cell 1": {"from_its_crystal_eV": 2.89, "charge_correction_in_that_eV": 0.24, "film's_bonds_changed": "none", "neighbours_Å": "N 2.12, N 2.13, Si 2.36", "guest's_Bader_charge_e": 0.17, "cell's_moment_μB": 0, "lowest_empty_level": {"over_the_film's_valence_edge_eV": 3.05, "share_on_the_guest": 0.28}, "atoms_within_3.6_Å_of_the_guest_xyz": "N 1.64 1.31 -0.30; N -1.61 -1.09 -0.87; Si 0.86 0.85 -2.03; O -0.46 0.08 2.64; Si -2.67 0.38 -0.44; N 2.06 -0.33 1.85; N -2.20 1.57 0.84; Si -0.70 -1.51 -2.46; N -0.34 0.04 -3.04; Si 2.95 0.56 0.63; Si 1.04 0.64 2.83; N 0.78 -2.28 -2.12; Si 1.03 3.00 -0.57; N 0.32 2.48 -2.05; O -0.63 -3.12 0.68; Si -1.95 -2.69 -0.16; O 2.21 0.12 -2.59"}, "cell 2": {"from_its_crystal_eV": 2.29, "charge_correction_in_that_eV": 0.24, "film's_bonds_changed": "none", "neighbours_Å": "O 2.00, N 2.05", "guest's_Bader_charge_e": 0.46, "cell's_moment_μB": 0, "atoms_within_3.6_Å_of_the_guest_xyz": "O 1.03 -1.31 -1.11; N -1.06 1.62 0.66; Si -2.60 0.80 0.14; O -0.07 2.17 -2.01; N 2.74 0.60 -0.94; Si -1.16 2.62 -0.88; N -2.91 -0.81 -0.28; O 2.21 1.33 1.59; Si -0.82 2.20 2.31; Si 2.88 -1.23 -1.08; N -2.66 1.83 -1.21; Si 0.94 -2.41 -2.33; O 0.75 -2.77 2.00; O -2.01 -0.76 -2.87"}, "cell 3": {"from_its_crystal_eV": 2.88, "charge_correction_in_that_eV": 0.18, "film's_bonds_changed": {"broken": {"Si–N": 1}, "made": {"Si–O": 1}}, "neighbours_Å": "N 2.05, N 2.12", "guest's_Bader_charge_e": 0.32, "cell's_moment_μB": 0, "atoms_within_3.6_Å_of_the_guest_xyz": "N -0.29 -2.02 0.23; N -0.01 2.12 -0.02; Si -1.70 2.17 -0.74; Si -1.03 -2.47 -1.20; N -1.01 1.20 2.55; Si -0.14 2.42 1.79; Si -0.52 -2.43 1.87; N -3.12 -0.34 0.51; N -2.48 1.03 -1.75; N 0.43 -1.50 3.01; O -0.08 -2.37 -2.49; Si -3.27 -0.41 -1.10; Si 1.34 3.15 -0.68; Si -0.38 -0.04 3.56; O 3.29 -1.46 0.18"}}}}, "charges_with_no_value": {"+2": "In r²SCAN a hole lies in the film, or in a new bond between its anions, in most or all of the cells.", "+3": "In r²SCAN a hole lies in the film, or in a new bond between its anions, in most or all of the cells."}, "doubts": ["Some of these results are doubtful; see the notes after them."], "notes_on_the_results": {"doubts": ["No lower charge than the stablest was tried.", "At charge 0 in cell 3, in r²SCAN, r²SCAN+rVV10, PBEsol, HSE06 and DD-PBE0, a hole lies in the film, or in a new bond between its anions."]}, "run_times": ["the guest's starting places, by geometry alone, 3 runs: 7 to 11 s each on 4 vCPUs (AMD EPYC 9755).", "relaxations with a learned potential, and not DFT, 30 runs (111 atoms): 3 to 24 s each on one shared H100.", "relaxations at each charge, in r²SCAN at the searches' cutoff, in our DFT code, 3 runs (111 atoms): 58 to 85 s each on one H100.", "relaxations at each charge, in r²SCAN at the searches' cutoff, in our DFT code, 10 runs (111 atoms): 41 to 128 s each on 4 vCPUs (AMD EPYC, AMD EPYC 9755).", "single points in r²SCAN, then r²SCAN+rVV10, then PBEsol, with the search for lower states, in our DFT code, 12 runs (110 to 111 atoms): 54 to 304 s each on 8 vCPUs (AMD EPYC, AMD EPYC 9755).", "single points in HSE06, then DD-PBE0, with the search for lower states, in our DFT code, 3 runs (110 atoms): 12 to 15 s each on one H200.", "relaxations of the film with the guest taken out, in r²SCAN at the searches' cutoff, in our DFT code, 5 runs (110 atoms): 134 to 189 s each on 4 vCPUs (AMD EPYC 9755).", "single points in HSE06, then DD-PBE0, with the search for lower states, in our DFT code, 9 runs (111 atoms): 14 to 45 s each on one H100.", "single points in r²SCAN, with the search for lower states, in our DFT code, 3 runs (110 atoms): 46 to 110 s each on 8 vCPUs (AMD EPYC 9755).", "the free atom in r²SCAN, in our DFT code (1 atoms): 26 s on 8 vCPUs (AMD EPYC).", "the free atom in r²SCAN+rVV10, in our DFT code (1 atoms): 33 s on 8 vCPUs (AMD EPYC).", "the free atom in PBEsol, in our DFT code (1 atoms): 16 s on 8 vCPUs (AMD EPYC).", "the free atom in HSE06, in our DFT code (1 atoms): 22 s on 8 vCPUs (AMD EPYC).", "the free atom in DD-PBE0, in our DFT code (1 atoms): 97 s on 8 vCPUs (Intel Xeon).", "the guest's own crystal, relaxed in r²SCAN, in our DFT code (1 atoms): 10 s on 8 vCPUs (AMD EPYC).", "the guest's own crystal, relaxed in r²SCAN+rVV10, in our DFT code (1 atoms): 11 s on 8 vCPUs (AMD EPYC).", "the guest's own crystal, relaxed in PBEsol, in our DFT code (1 atoms): 8 s on 8 vCPUs (AMD EPYC)."]}